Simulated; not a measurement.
{"pair": "S–Pd", "atomic_numbers": [16, 46], "series": ["Short-range repulsion between S and another atom", "Short-range repulsion between Pd and another atom"], "about": "The energy of two neutral atoms as they're pushed together, over that of the separate atoms in the same method. It sets how an ion scatters and slows in plasma etching, sputtering and implantation. Each value is that of the lowest electronic state found with the nuclei at rest. A real collision can be too fast to stay in that state, and can eject electrons, and in a solid the neighbours change the last few eV.", "method": "All-electron calculations in PySCF, spin-unrestricted, with scalar relativity (spin-free X2C), Gaussian nuclei, density fitting and no spin–orbit coupling. The basis is Dyall's uncontracted all-electron triple-zeta one, to which we added even-tempered diffuse functions, and d and f functions in its gaps. It has no counterpoise correction. Of the functionals, r²SCAN is the main one, and only ωB97M-V has a term for dispersion.", "search": "At each distance r²SCAN searched the spins and the numbers of filled σ, π, δ and φ orbitals, in the like double-zeta basis, with real orbitals and the symmetry C2v. It moved one electron at a time, tried the neighbouring distances' configurations and orbitals, and tried opposite spins on the two atoms. The other methods ranked up to twelve of its configurations within 2 eV of its lowest, in that basis. Its own lowest few and each of theirs were then run in the triple-zeta basis, where each method gives its lowest. They all start from r²SCAN's orbitals, so they can miss a state that it puts higher or lacks, as where Hartree–Fock would part the two spins further, or slide into another of the same symmetry. No solution's stability was tested, so one may be a saddle point, and too high. For each free atom, up to eight within 2 eV were run in every method. A d-block atom was also run from every high-spin filling of its s and d orbitals, and of their hybrids. Under about 100 eV, Hartree–Fock then made a like search of its own for the pair, and gives the lower of its two results. MP2 and CCSD(T) weren't run on that search's states.", "correlated_methods": "CCSD(T) is unrestricted MP2 in the triple-zeta basis, plus the difference between CCSD(T) and MP2 in the double-zeta one, without its highest empty orbitals. For the pair it's the lowest over the configurations that are lowest in r²SCAN, ωB97M-V or MP2. A run with an amplitude over 0.6 has broken down, and isn't counted, for the pair or for an atom. CCSD(T) also needs the same Hartree–Fock determinant in both bases. So under 100 eV it isn't given where a jump in the difference between their MP2 correlation energies suggests otherwise, as at about 0.2% of points. MP2 and CCSD(T) correlate the outer 24 of the 62 electrons, and are given only at distances where a gap still lies between those and the rest. In MP2 tests of four heavy pairs that freeze shallow shells, that raised the repulsion by up to 4% at 20 to 110 eV, and by up to 16% at a few eV.", "formulas": "ZBL, Kr–C and Molière aren't calculations of this pair. They're the general screened Coulomb formulas that simulators of sputtering and implantation use, with the last two on Firsov's screening length, as in SDTrimSP's manual (Mutzke et al., report IPP 2019-02).", "numerical_checks": "A sample of 89 pairs was searched again, about twice as widely. Atoms with open d shells are the hardest to search, and there is one such atom in 39 of those pairs, and two in 14. Of the sample's 1845 distances, the second search was over 0.05 eV lower at 5 (at worst by 0.08 eV, for Mg–La at 2.2 Å, or 4% of its energy of 2.11 eV), and the first at 4 (at worst by 0.12 eV, for Br–Zr at 2 Å, or 7.1% of its energy of -1.67 eV). At 24 test geometries of 12 pairs, a much finer grid, exact integrals on the same density, and dropping fewer nearly dependent functions each moved r²SCAN's repulsion by at most 0.004 eV, and at most 0.7%.", "lab_check": "This sort of pair hasn't been checked against measurements, which we have only for pairs of noble gases. Pairs of noble gases missed our check against 26 curves of 14 pairs, which were fitted to the scattering of fast beams between 1954 and 1974, and mostly come from one review (Leonas, Sov. Phys. Usp. 15, 266 (1973)). At the middles of those curves, from 0.4 to 78 eV, r²SCAN's closest approach is off by a mean 5.4% (the mark was 5%, the signed mean is +3.7% and the worst 13%), CCSD(T)'s by 5.4% and the ZBL formula's by 9.7%. In its changes between pairs, of a mean 0.61 Å, r²SCAN is off by 21% (the mark was a third), with the right sign in 219 of the 222 over 0.1 Å.", "free_atoms_in_r²SCAN": {"S": {"spin": 2, "highest_filled_level_eV": -6.39}, "Pd": {"spin": 0, "highest_filled_level_eV": -4.03, "spin_in_other_methods": {"Hartree–Fock": 2}}}, "energies_eV": [{"distance_Å": 0.25, "r²SCAN": 7913.9, "LDA": 7895.5, "PBE0": 7910.8, "ωB97M-V": 7915.3, "Hartree–Fock": 7923.3, "MP2": 7921.4, "CCSD(T)": 7921.2, "ZBL": 7946.8, "Kr–C": 7845.9, "Molière": 7816.8}, {"distance_Å": 0.3, "r²SCAN": 5247.9, "LDA": 5231.8, "PBE0": 5245.6, "ωB97M-V": 5249.7, "Hartree–Fock": 5258.3, "MP2": 5255.4, "CCSD(T)": 5255.5, "ZBL": 5174.1, "Kr–C": 5146.8, "Molière": 5298.5}, {"distance_Å": 0.35, "r²SCAN": 3647.4, "LDA": 3633.7, "PBE0": 3645.4, "ωB97M-V": 3648.4, "Hartree–Fock": 3656.2, "MP2": 3653.4, "CCSD(T)": 3653.5, "ZBL": 3514.8, "Kr–C": 3515.0, "Molière": 3759.2}, {"distance_Å": 0.4, "r²SCAN": 2548.9, "LDA": 2538.6, "PBE0": 2547.4, "ωB97M-V": 2549.5, "Hartree–Fock": 2553.7, "MP2": 2552.3, "CCSD(T)": 2552.2, "ZBL": 2468.1, "Kr–C": 2475.3, "Molière": 2754.8}, {"distance_Å": 0.45, "r²SCAN": 1823.1, "LDA": 1814.6, "PBE0": 1822.1, "ωB97M-V": 1823.7, "Hartree–Fock": 1827.0, "MP2": 1825.3, "CCSD(T)": 1825.4, "ZBL": 1780.0, "Kr–C": 1786.5, "Molière": 2066.5}, {"distance_Å": 0.5, "r²SCAN": 1339.2, "LDA": 1331.8, "PBE0": 1338.5, "ωB97M-V": 1339.9, "Hartree–Fock": 1343.0, "MP2": 1341.1, "CCSD(T)": 1341.3, "ZBL": 1312.1, "Kr–C": 1315.8, "Molière": 1577.3}, {"distance_Å": 0.6, "r²SCAN": 768.8, "LDA": 762.8, "PBE0": 768.4, "ωB97M-V": 769.6, "Hartree–Fock": 772.6, "MP2": 770.7, "CCSD(T)": 770.8, "ZBL": 750.7, "Kr–C": 749.8, "Molière": 953.3}, {"distance_Å": 0.7, "r²SCAN": 467.0, "LDA": 462.2, "PBE0": 466.9, "ωB97M-V": 467.9, "Hartree–Fock": 470.8, "MP2": 468.8, "CCSD(T)": 468.9, "ZBL": 452.5, "Kr–C": 449.8, "Molière": 595.8}, {"distance_Å": 0.8, "r²SCAN": 284.0, "LDA": 280.0, "PBE0": 284.1, "ωB97M-V": 285.0, "Hartree–Fock": 288.5, "MP2": 285.1, "CCSD(T)": 285.7, "ZBL": 283.5, "Kr–C": 280.5, "Molière": 380.9}, {"distance_Å": 0.9, "r²SCAN": 168.9, "LDA": 166.1, "PBE0": 169.2, "ωB97M-V": 170.0, "Hartree–Fock": 172.0, "MP2": 169.8, "CCSD(T)": 170.2, "ZBL": 183.0, "Kr–C": 180.2, "Molière": 247.5}, {"distance_Å": 1.0, "r²SCAN": 101.1, "LDA": 98.89, "PBE0": 101.4, "ωB97M-V": 102.1, "Hartree–Fock": 103.7, "MP2": 101.8, "CCSD(T)": 102.1, "ZBL": 121.1, "Kr–C": 118.4, "Molière": 163.0}, {"distance_Å": 1.1, "r²SCAN": 61.17, "LDA": 59.23, "PBE0": 61.65, "ωB97M-V": 62.28, "Hartree–Fock": 63.79, "MP2": 61.76, "CCSD(T)": 62.0, "ZBL": 81.75, "Kr–C": 79.18, "Molière": 108.4}, {"distance_Å": 1.2, "r²SCAN": 36.8, "LDA": 35.09, "PBE0": 37.32, "ωB97M-V": 38.0, "Hartree–Fock": 39.91, "MP2": 36.88, "CCSD(T)": 37.52, "ZBL": 56.22, "Kr–C": 53.67, "Molière": 72.68}, {"distance_Å": 1.3, "r²SCAN": 21.68, "LDA": 20.15, "PBE0": 22.23, "ωB97M-V": 22.87, "Hartree–Fock": 24.96, "MP2": 21.9, "CCSD(T)": 22.39, "ZBL": 39.29, "Kr–C": 36.77, "Molière": 49.08}, {"distance_Å": 1.4, "r²SCAN": 12.06, "LDA": 10.66, "PBE0": 12.63, "ωB97M-V": 13.24, "Hartree–Fock": 15.4, "MP2": 12.14, "CCSD(T)": 12.75, "ZBL": 27.88, "Kr–C": 25.41, "Molière": 33.34}, {"distance_Å": 1.5, "r²SCAN": 5.854, "LDA": 4.591, "PBE0": 6.449, "ωB97M-V": 7.025, "Hartree–Fock": 9.214, "MP2": 5.923, "CCSD(T)": 6.544, "ZBL": 20.05, "Kr–C": 17.68, "Molière": 22.77}, {"distance_Å": 1.6, "r²SCAN": 1.882, "LDA": 0.739, "PBE0": 2.494, "ωB97M-V": 3.037, "Hartree–Fock": 5.201, "MP2": 2.0, "CCSD(T)": 2.575, "ZBL": 14.61, "Kr–C": 12.37, "Molière": 15.61}, {"distance_Å": 1.8, "r²SCAN": -2.076, "LDA": -3.025, "PBE0": -1.456, "ωB97M-V": -0.982, "Hartree–Fock": 1.051, "MP2": -1.8, "CCSD(T)": -1.385, "ZBL": 8.019, "Kr–C": 6.142, "Molière": 7.429}, {"distance_Å": 2.0, "r²SCAN": -3.255, "LDA": -4.063, "PBE0": -2.646, "ωB97M-V": -2.227, "Hartree–Fock": -0.517, "MP2": -2.821, "CCSD(T)": -2.571, "ZBL": 4.577, "Kr–C": 3.093, "Molière": 3.579}], "closest_approach": {"about": "The turning point of a head-on collision with that energy in the centre-of-mass frame, by interpolating each method's energies.", "values": [{"energy_eV": 1, "distance_Å": {"r²SCAN": 1.631, "LDA": 1.591, "PBE0": 1.654, "ωB97M-V": 1.676, "Hartree–Fock": 1.804, "MP2": 1.636, "CCSD(T)": 1.657, "ZBL": 2.602, "Kr–C": 2.336, "Molière": 2.356}, "formulas'_errors_in_%_of_r²SCAN's_distance": {"ZBL": 59.6, "Kr–C": 43.2, "Molière": 44.5}, "of_the_methods_but_Hartree–Fock": {"spread_in_%_of_r²SCAN's_distance": 5.2, "against_ZBL": "all stop the atoms closer together"}}, {"energy_eV": 3, "distance_Å": {"r²SCAN": 1.566, "LDA": 1.536, "PBE0": 1.584, "ωB97M-V": 1.601, "Hartree–Fock": 1.683, "MP2": 1.569, "CCSD(T)": 1.586, "ZBL": 2.159, "Kr–C": 2.009, "Molière": 2.049}, "formulas'_errors_in_%_of_r²SCAN's_distance": {"ZBL": 37.8, "Kr–C": 28.3, "Molière": 30.8}, "of_the_methods_but_Hartree–Fock": {"spread_in_%_of_r²SCAN's_distance": 4.2, "against_ZBL": "all stop the atoms closer together"}}, {"energy_eV": 10, "distance_Å": {"r²SCAN": 1.429, "LDA": 1.409, "PBE0": 1.437, "ωB97M-V": 1.447, "Hartree–Fock": 1.485, "MP2": 1.43, "CCSD(T)": 1.439, "ZBL": 1.725, "Kr–C": 1.66, "Molière": 1.72}, "formulas'_errors_in_%_of_r²SCAN's_distance": {"ZBL": 20.7, "Kr–C": 16.2, "Molière": 20.4}, "of_the_methods_but_Hartree–Fock": {"spread_in_%_of_r²SCAN's_distance": 2.6, "against_ZBL": "all stop the atoms closer together"}}, {"energy_eV": 30, "distance_Å": {"r²SCAN": 1.239, "LDA": 1.229, "PBE0": 1.243, "ωB97M-V": 1.247, "Hartree–Fock": 1.261, "MP2": 1.24, "CCSD(T)": 1.244, "ZBL": 1.378, "Kr–C": 1.355, "Molière": 1.428}, "formulas'_errors_in_%_of_r²SCAN's_distance": {"ZBL": 11.2, "Kr–C": 9.3, "Molière": 15.2}, "of_the_methods_but_Hartree–Fock": {"spread_in_%_of_r²SCAN's_distance": 1.5, "against_ZBL": "all stop the atoms closer together"}}, {"energy_eV": 100, "distance_Å": {"r²SCAN": 1.002, "LDA": 0.998, "PBE0": 1.003, "ωB97M-V": 1.004, "Hartree–Fock": 1.007, "MP2": 1.004, "CCSD(T)": 1.004, "ZBL": 1.048, "Kr–C": 1.042, "Molière": 1.12}, "formulas'_errors_in_%_of_r²SCAN's_distance": {"ZBL": 4.6, "Kr–C": 3.9, "Molière": 11.8}, "of_the_methods_but_Hartree–Fock": {"spread_in_%_of_r²SCAN's_distance": 0.6, "against_ZBL": "all stop the atoms closer together"}}, {"energy_eV": 300, "distance_Å": {"r²SCAN": 0.789, "LDA": 0.786, "PBE0": 0.789, "ωB97M-V": 0.79, "Hartree–Fock": 0.792, "MP2": 0.79, "CCSD(T)": 0.79, "ZBL": 0.788, "Kr–C": 0.785, "Molière": 0.855}, "formulas'_errors_in_%_of_r²SCAN's_distance": {"ZBL": -0.2, "Kr–C": -0.5, "Molière": 8.3}, "of_the_methods_but_Hartree–Fock": {"spread_in_%_of_r²SCAN's_distance": 0.5, "against_ZBL": "they disagree on the sign"}}, {"energy_eV": 1000, "distance_Å": {"r²SCAN": 0.551, "LDA": 0.55, "PBE0": 0.551, "ωB97M-V": 0.551, "Hartree–Fock": 0.552, "MP2": 0.551, "CCSD(T)": 0.551, "ZBL": 0.547, "Kr–C": 0.547, "Molière": 0.59}, "formulas'_errors_in_%_of_r²SCAN's_distance": {"ZBL": -0.7, "Kr–C": -0.6, "Molière": 7.1}, "of_the_methods_but_Hartree–Fock": {"spread_in_%_of_r²SCAN's_distance": 0.3, "against_ZBL": "all stop the atoms farther apart"}}, {"energy_eV": 3000, "distance_Å": {"r²SCAN": 0.377, "LDA": 0.3764, "PBE0": 0.3769, "ωB97M-V": 0.377, "Hartree–Fock": 0.3773, "MP2": 0.3772, "CCSD(T)": 0.3772, "ZBL": 0.3719, "Kr–C": 0.3721, "Molière": 0.3858}, "formulas'_errors_in_%_of_r²SCAN's_distance": {"ZBL": -1.4, "Kr–C": -1.3, "Molière": 2.4}, "of_the_methods_but_Hartree–Fock": {"spread_in_%_of_r²SCAN's_distance": 0.2, "against_ZBL": "all stop the atoms farther apart"}}]}, "momentum_transfer_cross_section": {"about": "The classical scattering integral of 1 − cos θ over the impact area, at that energy in the centre-of-mass frame, by our own quadrature. A calculated curve counts only where it's positive, so the pair's attraction is left out. The nuclear stopping is the energy that the moving atom loses to one at rest, integrated over the impact area, and so is that area times half its loss in a head-on collision. It's for the elements' mean masses, and leaves out electronic stopping.", "values": [{"energy_eV": 100, "area_Å²": {"r²SCAN": 3.64, "LDA": 3.61, "PBE0": 3.65, "ωB97M-V": 3.66, "Hartree–Fock": 3.68, "MP2": 3.65, "CCSD(T)": 3.66, "ZBL": 4.08, "Kr–C": 4.02, "Molière": 4.59}, "formulas'_errors_in_%_of_r²SCAN's_area": {"ZBL": 12.1, "Kr–C": 10.4, "Molière": 25.9}, "nuclear_stopping": {"S on Pd": {"energy_in_the_laboratory_eV": 130, "eV_Å²": {"r²SCAN": 169.0, "ZBL": 189.0}}, "Pd on S": {"energy_in_the_laboratory_eV": 432, "eV_Å²": {"r²SCAN": 560.0, "ZBL": 628.0}}}}, {"energy_eV": 300, "area_Å²": {"r²SCAN": 2.33, "LDA": 2.31, "PBE0": 2.33, "ωB97M-V": 2.33, "Hartree–Fock": 2.33, "MP2": 2.33, "CCSD(T)": 2.33, "ZBL": 2.38, "Kr–C": 2.37, "Molière": 2.78}, "formulas'_errors_in_%_of_r²SCAN's_area": {"ZBL": 2.3, "Kr–C": 1.7, "Molière": 19.7}, "nuclear_stopping": {"S on Pd": {"energy_in_the_laboratory_eV": 390, "eV_Å²": {"r²SCAN": 323.0, "ZBL": 330.0}}, "Pd on S": {"energy_in_the_laboratory_eV": 1296, "eV_Å²": {"r²SCAN": 1070.0, "ZBL": 1100.0}}}}, {"energy_eV": 1000, "area_Å²": {"r²SCAN": 1.23, "LDA": 1.22, "PBE0": 1.23, "ωB97M-V": 1.23, "Hartree–Fock": 1.23, "MP2": 1.23, "CCSD(T)": 1.23, "ZBL": 1.2, "Kr–C": 1.2, "Molière": 1.42}, "formulas'_errors_in_%_of_r²SCAN's_area": {"ZBL": -2.3, "Kr–C": -2.4, "Molière": 15.3}, "nuclear_stopping": {"S on Pd": {"energy_in_the_laboratory_eV": 1301, "eV_Å²": {"r²SCAN": 569.0, "ZBL": 556.0}}, "Pd on S": {"energy_in_the_laboratory_eV": 4319, "eV_Å²": {"r²SCAN": 1890.0, "ZBL": 1840.0}}}}, {"energy_eV": 3000, "area_Å²": {"r²SCAN": 0.596, "LDA": 0.594, "PBE0": 0.596, "ωB97M-V": 0.596, "Hartree–Fock": 0.597, "MP2": 0.597, "CCSD(T)": 0.597, "ZBL": 0.582, "Kr–C": 0.584, "Molière": 0.656}, "formulas'_errors_in_%_of_r²SCAN's_area": {"ZBL": -2.3, "Kr–C": -2.1, "Molière": 10.0}, "nuclear_stopping": {"S on Pd": {"energy_in_the_laboratory_eV": 3904, "eV_Å²": {"r²SCAN": 828.0, "ZBL": 809.0}}, "Pd on S": {"energy_in_the_laboratory_eV": 12958, "eV_Å²": {"r²SCAN": 2750.0, "ZBL": 2680.0}}}}]}, "electronic_states": {"about": "In r²SCAN. The screening is the energy as a share of the bare nuclei's repulsion. The spin is the excess of electrons with one spin over those with the other, or 2S. Where S² is well over S(S + 1), the determinant mixes several spin states, and its spin needn't be the true ground state's. Other methods' spins are given where their lowest configuration's differs. A dipole is positive if the second atom's end is. The next configuration's energy is over the lowest's, and is given only where one that was run lies within 1 eV. It has to differ in its numbers of σ, π, δ or φ electrons, or of doubly filled orbitals.", "values": [{"distance_Å": 0.25, "screening": 0.187, "electrons": "24 σ, 27 π, 11 δ", "spin": 2, "S²": 2.02, "highest_filled_level_eV": -6.01, "dipole_D": -1.46, "next_configuration_eV": 0.37, "starts_tried": 18}, {"distance_Å": 0.3, "screening": 0.149, "electrons": "26 σ, 27 π, 9 δ", "spin": 2, "S²": 2.77, "highest_filled_level_eV": -6.56, "dipole_D": -0.82, "next_configuration_eV": 0.62, "starts_tried": 20}, {"distance_Å": 0.35, "screening": 0.12, "electrons": "26 σ, 28 π, 8 δ", "spin": 0, "S²": 0.0, "highest_filled_level_eV": -7.55, "dipole_D": -1.28, "starts_tried": 14}, {"distance_Å": 0.4, "screening": 0.0962, "electrons": "26 σ, 28 π, 8 δ", "spin": 0, "S²": 0.0, "highest_filled_level_eV": -7.34, "dipole_D": -1.17, "starts_tried": 7}, {"distance_Å": 0.45, "screening": 0.0774, "electrons": "26 σ, 28 π, 8 δ", "spin": 0, "S²": 0.0, "highest_filled_level_eV": -6.78, "dipole_D": -0.88, "starts_tried": 5}, {"distance_Å": 0.5, "screening": 0.0632, "electrons": "26 σ, 28 π, 8 δ", "spin": 0, "S²": 0.0, "highest_filled_level_eV": -6.32, "dipole_D": -0.46, "starts_tried": 5}, {"distance_Å": 0.6, "screening": 0.0435, "electrons": "26 σ, 28 π, 8 δ", "spin": 0, "S²": 0.0, "highest_filled_level_eV": -6.25, "dipole_D": 0.47, "starts_tried": 6}, {"distance_Å": 0.7, "screening": 0.0308, "electrons": "26 σ, 28 π, 8 δ", "spin": 0, "S²": 0.0, "highest_filled_level_eV": -6.86, "dipole_D": 2.2, "starts_tried": 6}, {"distance_Å": 0.8, "screening": 0.0214, "electrons": "26 σ, 28 π, 8 δ", "spin": 0, "S²": 0.0, "highest_filled_level_eV": -5.52, "dipole_D": 4.99, "spin_in_other_methods": {"Hartree–Fock": 2}, "next_configuration_eV": 0.48, "starts_tried": 9}, {"distance_Å": 0.9, "screening": 0.0143, "electrons": "27 σ, 27 π, 8 δ", "spin": 2, "S²": 2.01, "highest_filled_level_eV": -5.52, "dipole_D": 0.36, "spin_in_other_methods": {"ωB97M-V": 0, "MP2": 0}, "next_configuration_eV": 0.3, "starts_tried": 11}, {"distance_Å": 1.0, "screening": 0.00954, "electrons": "27 σ, 27 π, 8 δ", "spin": 2, "S²": 2.01, "highest_filled_level_eV": -5.08, "dipole_D": 0.82, "next_configuration_eV": 0.62, "starts_tried": 11}, {"distance_Å": 1.1, "screening": 0.00635, "electrons": "28 σ, 26 π, 8 δ", "spin": 2, "S²": 2.01, "highest_filled_level_eV": -5.03, "dipole_D": -0.06, "next_configuration_eV": 0.1, "starts_tried": 13}, {"distance_Å": 1.2, "screening": 0.00417, "electrons": "28 σ, 26 π, 8 δ", "spin": 2, "S²": 2.01, "highest_filled_level_eV": -5.27, "dipole_D": 0.56, "next_configuration_eV": 0.54, "starts_tried": 11}, {"distance_Å": 1.3, "screening": 0.00266, "electrons": "28 σ, 26 π, 8 δ", "spin": 2, "S²": 2.01, "highest_filled_level_eV": -5.43, "dipole_D": 1.01, "next_configuration_eV": 0.78, "starts_tried": 11}, {"distance_Å": 1.4, "screening": 0.00159, "electrons": "28 σ, 26 π, 8 δ", "spin": 2, "S²": 2.01, "highest_filled_level_eV": -5.52, "dipole_D": 1.33, "next_configuration_eV": 0.9, "starts_tried": 14}, {"distance_Å": 1.5, "screening": 0.000829, "electrons": "28 σ, 26 π, 8 δ", "spin": 2, "S²": 2.01, "highest_filled_level_eV": -5.57, "dipole_D": 1.59, "next_configuration_eV": 0.92, "starts_tried": 14}, {"distance_Å": 1.6, "screening": 0.000284, "electrons": "28 σ, 26 π, 8 δ", "spin": 2, "S²": 2.01, "highest_filled_level_eV": -5.59, "dipole_D": 1.82, "next_configuration_eV": 0.88, "starts_tried": 17}, {"distance_Å": 1.8, "screening": -0.000353, "electrons": "28 σ, 26 π, 8 δ", "spin": 2, "S²": 2.01, "highest_filled_level_eV": -5.58, "dipole_D": 2.24, "next_configuration_eV": 0.72, "starts_tried": 16}, {"distance_Å": 2.0, "screening": -0.000614, "electrons": "28 σ, 26 π, 8 δ", "spin": 2, "S²": 2.01, "highest_filled_level_eV": -5.56, "dipole_D": 2.58, "next_configuration_eV": 0.54, "starts_tried": 16}]}, "convergence_with_the_basis": [{"distance_Å": 0.4, "r²SCAN_eV": {"double_zeta": 2566.9, "triple_zeta": 2548.9, "quadruple_zeta": 2546.5}, "triple_over_quadruple_in_%": 0.1}, {"distance_Å": 0.8, "r²SCAN_eV": {"double_zeta": 287.6, "triple_zeta": 284.0, "quadruple_zeta": 283.4}, "triple_over_quadruple_in_%": 0.2}, {"distance_Å": 1.2, "r²SCAN_eV": {"double_zeta": 37.98, "triple_zeta": 36.8, "quadruple_zeta": 36.69}, "triple_over_quadruple_in_%": 0.3}, {"distance_Å": 1.6, "r²SCAN_eV": {"double_zeta": 2.223, "triple_zeta": 1.882, "quadruple_zeta": 1.85}, "triple_over_quadruple_in_%": 1.7}], "against_VASP": {"about": "How close VASP's PAW files can come. These are other runs than those above: r²SCAN without spin and with Fermi smearing of 0.3 eV, for the pair and its atoms, so that both codes treat spin and occupations alike. The values are free energies. VASP had its PBE-made files, a cubic box of 11 Å and the stated cutoff. Its error is against PySCF with all electrons, and includes those of its frozen cores, its overlapping spheres, its cutoff and its box, and that of PySCF's basis. The box's reached 3.5% in tests with Cs, at 3 eV. VASP's error is given as a percentage only where the all-electron repulsion is over 3 eV. A null is a run that didn't converge or finish, as VASP's may not where its spheres overlap far.", "values": [{"distance_Å": 0.9, "all_electrons_eV": 168.5, "VASP_eV": {"S and Pd at 400 eV": 104.2, "S and Pd_pv at 400 eV": 129.3, "S_h and Pd_sv_GW at 900 eV": 133.6}, "error_in_%": {"S and Pd at 400 eV": -38.2, "S and Pd_pv at 400 eV": -23.3, "S_h and Pd_sv_GW at 900 eV": -20.7}}, {"distance_Å": 1.0, "all_electrons_eV": 100.8, "VASP_eV": {"S and Pd at 400 eV": 70.59, "S and Pd_pv at 400 eV": 83.73, "S_h and Pd_sv_GW at 900 eV": 86.72}, "error_in_%": {"S and Pd at 400 eV": -30.0, "S and Pd_pv at 400 eV": -17.0, "S_h and Pd_sv_GW at 900 eV": -14.0}}, {"distance_Å": 1.1, "all_electrons_eV": 60.93, "VASP_eV": {"S and Pd at 400 eV": 48.38, "S and Pd_pv at 400 eV": 54.68, "S_h and Pd_sv_GW at 900 eV": 55.94}, "error_in_%": {"S and Pd at 400 eV": -20.6, "S and Pd_pv at 400 eV": -10.3, "S_h and Pd_sv_GW at 900 eV": -8.2}}, {"distance_Å": 1.2, "all_electrons_eV": 36.74, "VASP_eV": {"S and Pd at 400 eV": 32.8, "S and Pd_pv at 400 eV": 35.33, "S_h and Pd_sv_GW at 900 eV": 35.25}, "error_in_%": {"S and Pd at 400 eV": -10.7, "S and Pd_pv at 400 eV": -3.8, "S_h and Pd_sv_GW at 900 eV": -4.1}}, {"distance_Å": 1.3, "all_electrons_eV": 21.65, "VASP_eV": {"S and Pd at 400 eV": 21.08, "S and Pd_pv at 400 eV": 21.81, "S_h and Pd_sv_GW at 900 eV": 21.25}, "error_in_%": {"S and Pd at 400 eV": -2.6, "S and Pd_pv at 400 eV": 0.7, "S_h and Pd_sv_GW at 900 eV": -1.8}}, {"distance_Å": 1.4, "all_electrons_eV": 12.02, "VASP_eV": {"S and Pd at 400 eV": 12.22, "S and Pd_pv at 400 eV": 12.37, "S_h and Pd_sv_GW at 900 eV": 11.88}, "error_in_%": {"S and Pd at 400 eV": 1.7, "S and Pd_pv at 400 eV": 3.0, "S_h and Pd_sv_GW at 900 eV": -1.1}}, {"distance_Å": 1.5, "all_electrons_eV": 5.799, "VASP_eV": {"S and Pd at 400 eV": 5.956, "S and Pd_pv at 400 eV": 6.008, "S_h and Pd_sv_GW at 900 eV": 5.718}, "error_in_%": {"S and Pd at 400 eV": 2.7, "S and Pd_pv at 400 eV": 3.6, "S_h and Pd_sv_GW at 900 eV": -1.4}}, {"distance_Å": 1.6, "all_electrons_eV": 1.806, "VASP_eV": {"S and Pd at 400 eV": 1.835, "S and Pd_pv at 400 eV": 1.869, "S_h and Pd_sv_GW at 900 eV": 1.747}}, {"distance_Å": 1.8, "all_electrons_eV": -2.214, "VASP_eV": {"S and Pd at 400 eV": -2.275, "S and Pd_pv at 400 eV": -2.253, "S_h and Pd_sv_GW at 900 eV": -2.245}}, {"distance_Å": 2.0, "all_electrons_eV": -3.466, "VASP_eV": {"S and Pd at 400 eV": -3.533, "S and Pd_pv at 400 eV": -3.5, "S_h and Pd_sv_GW at 900 eV": -3.482}}, {"distance_Å": 2.2, "all_electrons_eV": -3.532, "VASP_eV": {"S and Pd at 400 eV": -3.588, "S and Pd_pv at 400 eV": -3.553, "S_h and Pd_sv_GW at 900 eV": -3.54}}]}, "run_times": ["a free atom's levels in PySCF, in r²SCAN and then Hartree–Fock, to choose its frozen core, 2 runs (1 atoms): 3 to 4 s each on 16 vCPUs (AMD EPYC).", "all-electron runs of a free atom in PySCF: a search of its configurations in r²SCAN, and then LDA, PBE0, ωB97M-V, Hartree–Fock, MP2 and CCSD(T), 2 runs (1 atoms): 8 to 96 s each on 16 vCPUs (AMD EPYC, Intel Xeon).", "all-electron runs of the pair at each distance in PySCF: a search of its configurations in r²SCAN, and then LDA, PBE0, ωB97M-V, Hartree–Fock, MP2 and CCSD(T) (2 atoms): 1,942 s on 32 vCPUs (AMD EPYC).", "a search of the pair's configurations, in all-electron Hartree–Fock in PySCF (2 atoms): 886 s on 16 vCPUs (AMD EPYC).", "all-electron runs of a free atom in PySCF, from each high-spin filling of its s and d orbitals: r²SCAN, LDA, PBE0, ωB97M-V, Hartree–Fock, MP2 and CCSD(T) (1 atoms): 70 s on 16 vCPUs (AMD EPYC).", "all-electron r²SCAN single points without spin in PySCF, of the pair and its atoms (2 atoms): 64 s on 16 vCPUs (AMD EPYC)."]}